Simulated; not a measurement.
{"formula": "Pa2MgSb2N2", "space_group": "C2/m", "property": "electric field gradients and quadrupole couplings", "method": {"name": "r²SCAN", "program": "dft", "known_error": "In our tests on 74 crystals, 83 quadrupole couplings of various elements lay typically 10% from the measured ones, and within 25% four times in five, though small ones can be far off."}, "notes": ["The gradients are for atoms at rest. Vzz is the tensor's principal value of largest size. A coupling is the size of eQVzz/h, for the isotope's tabulated quadrupole moment Q (Stone, IAEA, INDC(NDS)-0833, 2021).", "Spin–orbit coupling is left out, which can move the gradients at and beside Pa and Sb. In our tests it moved some heavy elements' by next to nothing, and Bi's in Bi₂Se₃ by over half.", "The remaining notes are on the crystal's structure and ground state.", "Few compounds of Pa have been made, so a missing competing phase is likelier than usual.", "The ground state's two gaps alone don't show whether spin–orbit coupling has inverted the bands."], "caution": "Some of these results are doubtful; see the notes after them.", "structure": {"cell": {"a": 11.583, "b": 3.939, "c": 7.416, "beta": 122.72}, "sites": [["Pa", "4i", 0.1946, 0, 0.7683], ["Mg", "2a", 0, 0, 0], ["Sb", "4i", 0.4305, 0, 0.6561], ["N", "4i", 0.2074, 0, 0.08]], "relaxed_in": "r²SCAN", "starting_structure": "a calculated one from the Alexandria database"}, "values": {"sites": {"Pa": {"Vzz_1e21_V_per_m2": null}, "Mg": {"Vzz_1e21_V_per_m2": -2.57, "asymmetry": 0.01, "isotope": "25Mg", "quadrupole_coupling_size_MHz": 12.3, "highest_NQR_line_MHz": 3.7}, "Sb": {"Vzz_1e21_V_per_m2": -1.22, "asymmetry": 0.74, "Vzz_axis": "at 51° to its shortest bond (to Mg)", "isotope": "121Sb", "quadrupole_coupling_size_MHz": 16.1, "highest_NQR_line_MHz": 4.44}, "N": {"Vzz_1e21_V_per_m2": 1.66, "asymmetry": 0.07, "isotope": "14N", "quadrupole_coupling_size_MHz": 0.822, "highest_NQR_line_MHz": 0.631}}}, "ground_state": {"method": "r²SCAN", "program": "dft", "energy_above_hull_meV_per_atom": 39, "magnetic_order": "none"}, "notes_on_the_results": {"notes": ["In 10²¹ V/m², Vzz comes out as +43.5 (asymmetry 0.89) at Pa. That isn't given as a value, since the f shell may be partly filled, and this calculation can't be relied on for which of its orbitals are filled.", "By Löwdin's projections, Sb's p orbital along the axis of Vzz holds 1.29 electrons, and the two across it 1.25 each on average. These counts move charge from anions to cations, so they compare only between sites with like neighbours, and to about 0.03 electron. In our tests an imbalance of under 0.2 electron followed the gradient poorly.", "Where the asymmetry is near 1, Vzz's sign and axis say little.", "The remaining notes are on the crystal's structure and ground state.", "In r²SCAN, a gap as narrow as this crystal's is often half the real one, or less."]}, "run_times": {"this_property": ["r²SCAN single point with electric field gradients (7 atoms, 288 k-points): 50 s on 4 vCPUs (Intel Xeon).", "r²SCAN single point (7 atoms, 288 k-points): 52 s on 4 vCPUs (Intel Xeon).", "Together these used 6.8 vCPU-minutes."]}}